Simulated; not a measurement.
{"series": "Guests put into the same voids of amorphous Ti₄₂C₁₇N₄₁, in which only the guest changes", "guest": "Ag", "host": "amorphous Ti₄₂C₁₇N₄₁", "what": "One extra Ag atom, put in turn into each cell's roomiest void and the roomiest that lies 4.5 Å or more from that, and the lowest way that was found out of the place in which it comes to rest. That can be the site of a host atom, which it has pushed away. These are single hops, often uphill or with neighbours moving too, and not a path across the film.", "method": "Plane-wave PAW DFT in our DFT code, in neutral cells at the host's own lattice, with a Gaussian smearing of 0.1 eV and no vibrational terms. r²SCAN relaxed the atoms to about 0.025 eV/Å, and ran climbing-image elastic bands to 0.06, at the one k-point (¼, ¼, ¼) and without the program's default test that a top has only one unstable direction. Its energies are single points with a search for lower electronic states, on a shifted 2×2×2 mesh, with a smooth cutoff centred on 510 eV, and are extrapolated to no smearing. PBEsol and RPBE have the same structures, scaled to the host's volume in that functional, with no relaxation or search of their own, so a very low barrier can come out negative. They start from r²SCAN's state, or for a foreign guest from V to Ni afresh, with a moment on it.", "search": "The learned potential PET-MAD-S 1.6 let the guest fall, up to six times, to any lower state that it found within 2 Å or behind a barrier under 0.3 eV. It then pulled it in up to 16 directions until it rested in a well 2 Å or more away, and relaxed up to six of those paths. r²SCAN ran up to four of the lowest. From r²SCAN's start, another learned potential then made bands to up to 32 points around the guest, and r²SCAN ran up to three of the lowest. Where r²SCAN met a lower start, both searches proposed again from there, for up to six rounds in all. r²SCAN's lowest band from the last start that moves the guest 1.8 Å or more is given, with any that ends in a well preferred.", "definitions": "The solution energy is the cell's with the guest, less the host's and that of an atom of the guest's element. Where the host relaxed to a lower state once the guest was taken out, that state is the reference (host_settled_by_eV). The barrier is the path's top over its start, and the top over the element is the sum of those two. Any settling of the glass along the path counts in its top and end. An element's reference is its crystal, relaxed in each functional: face-centred cubic Ag. A rate is (kT/h) exp(−barrier/kT), with that prefactor assumed, for a guest that is already at the start. It ignores the hop back, and so is no rate of diffusion. Neighbours lie within 0.45 Å of the sum of the two covalent radii. Charges and volumes are Bader's, and are null where the program warned of unstable basins at or beside the guest, and for Be, whose charges proved erratic. Moments are Hirshfeld's, and in a host that is otherwise no magnet a small one on the cell alone may be an artefact. atoms_near lists those within 3.6 Å of the guest, by their x, y and z from it in Å. band is at the one k-point, and gives each image's distance of the guest from its start in Å, and its energy in eV. Of the other bands, an unfinished one was usually stopped as too high, so its top is no saddle, and one to no well ends under 0.05 eV below its top. band's_warnings are the program's own codes. estimated_change_at_a_relaxed_volume_eV comes from the pressures and the bulk modulus, and isn't included in any value.", "lab_check": "This missed its check. It rests on three loose measurements of Cu's activation energy, with a mark of 25% on average. The last probably includes the energy of solution, and our mean top over the element is 58% under it. We found no value that we could use for amorphous Ta–N, Ta–Si–N, Ti–Si–N, W–N or a carbide. In 32 scored cases in metallic glasses the same barrier was on average 53% off, and too low in all. So these single hops' barriers and rates shouldn't be taken for those of long-range diffusion. No solution energy was checked.", "known_errors": "Sites differ, so in nitrides and carbides a case's mean solution energy has a standard error of about 0.24 eV (34% of its typical size), and its mean barrier one of 0.23 eV (18%). In other hosts those are 0.16 eV (26%) and 0.18 eV (16%). A missed path leaves a barrier too high, and a missed site leaves a solution energy too high and usually its barrier too low. A settling of the glass that no run exposed counts as binding, and leaves a solution energy too low. The later rounds of the search lowered the first round's top by over 0.1 eV in 161 of 791 voids. In 5% of hops the motion across the top is chiefly the host's, so the barrier of the guest's own step may differ. In 15 cases, a search twice as hard from another seed moved 90 solution energies by a mean of 0.24 eV (31% of their mean size): 22 down and 14 up by over 0.1 eV, and at worst by 2.0. It moved 88 barriers by a mean of 0.29 eV (22% of their mean size): 22 down and 24 up by over 0.1 eV, and at worst by 2.5. It moved those 15 cases' mean barriers by a mean of 0.16 eV (12% of their mean size). Going from the one k-point to the mesh moved 1309 barriers of voids and vacancies by a mean of 0.05 eV (5% of their mean size), and a 3×3×3 mesh then moved 16 voids' barriers by a mean of 0.02 eV (1% of their mean size). VASP's r²SCAN, on the same structures, differed from 23 barriers by a mean of 0.005 eV (0.5% of their mean size). The test of a top's order left 13 voids' barriers unchanged, 12 of them in metallic glasses. Three more, in trial cells of nitrides, gave no comparison, as the repeat found a lower start. No larger cell was tried.", "the_host": {"cells": "3 periodic cells with no surface, chosen from four or five for a low energy and no strong Bragg peak, though so small a cell can be partly ordered or demixed. Learned potentials quenched them from the melt (NEP89, under 1 GPa, at about 100 K/ps; PET-MAD-S 1.6 at about 800 K/ps), with springs to keep hot anions from pairing. The learned PET-MAD-S 1.6 annealed each briefly and kept whichever of 380 or more local disturbances, swaps of unlike atoms among them, lowered it, and r²SCAN relaxed it to about zero stress. Such a glass can still settle further, and a deposited film can be more porous, less pure or crystalline.", "atoms_in_a_cell": {"C": 20, "N": 50, "Ti": 50}, "in_r²SCAN_without_spin": {"density_g_cm3": 4.28, "one_cell's_rough_bulk_modulus_GPa": 150, "states_at_the_Fermi_level_per_eV_and_atom": 0.25, "mean_Bader_charges_e": {"C": -0.75, "N": -1.59, "Ti": 1.89}}}, "over_the_voids": {"solution_energy_eV": {"count": 6, "mean": {"r²SCAN": 1.47, "PBEsol": 1.25, "RPBE": 1.67}, "r²SCAN's_range": [1.07, 2.19], "r²SCAN's_standard_error": 0.17, "methods'_agreement_beyond_0.05_eV": {"on_each_member's_sign": {"agree": 6, "disagree": 0}, "on_each_pair's_order": {"agree": 12, "disagree": 1, "too_close_to_tell": 2}}}, "barrier_eV": {"count": 6, "mean": {"PBEsol": 0.97, "RPBE": 0.98}, "r²SCAN's_range": [0.27], "r²SCAN's_standard_error": 0.22, "methods'_agreement_beyond_0.05_eV": {"on_each_member's_sign": {"agree": 6, "disagree": 0}, "on_each_pair's_order": {"agree": 13, "disagree": 1, "too_close_to_tell": 1}}}, "top_over_the_element_eV": {"count": 6, "mean": {"r²SCAN": 2.61, "PBEsol": 2.22, "RPBE": 2.65}, "r²SCAN's_range": [3.64], "r²SCAN's_standard_error": 0.31, "methods'_agreement_beyond_0.05_eV": {"on_each_member's_sign": {"agree": 6, "disagree": 0}, "on_each_pair's_order": {"agree": 14, "disagree": 1}}}}, "voids": [{"cell": 1, "solution_energy_eV": {"r²SCAN": 1.07, "PBEsol": 0.86, "RPBE": 1.4}, "barrier_eV": {"PBEsol": 1.47, "RPBE": 1.43}, "top_over_the_element_eV": {"r²SCAN": 2.61, "PBEsol": 2.33, "RPBE": 2.83}, "end_over_start_eV": {"PBEsol": 0.43, "RPBE": 0.4}, "log10_of_the_hop's_rate_per_s": {"100 °C": {"r²SCAN": -7.9, "PBEsol": -7.0, "RPBE": -6.5, "spread": 1.4}, "400 °C": {"r²SCAN": 1.6, "PBEsol": 2.1, "RPBE": 2.4, "spread": 0.8}}, "host_settled_by_eV": {"r²SCAN": 0.23}, "in_r²SCAN": {"start's_distance_from_the_void_Å": 2.5, "at_the_start": {"neighbours": {"C": {"count": 1, "shortest_Å": 2.44, "mean_Å": 2.44}, "N": {"count": 3, "shortest_Å": 2.29, "mean_Å": 2.32}, "Ti": {"count": 6, "shortest_Å": 2.8, "mean_Å": 2.98}}, "charge_e": 0.46, "volume_Å³": 16.2, "moment_μB": 0.0}, "host_atoms_displaced_over_1_Å_at_the_start": {"N": 1, "Ti": 1}, "rise_in_the_cell's_pressure_on_insertion_GPa": 0.55, "estimated_change_at_a_relaxed_volume_eV": {"solution_energy": -0.05, "barrier": -0.02}, "at_the_top": {"neighbours": {"C": {"count": 5, "shortest_Å": 2.14, "mean_Å": 2.37}, "N": {"count": 1, "shortest_Å": 2.23, "mean_Å": 2.23}, "Ti": {"count": 4, "shortest_Å": 2.56, "mean_Å": 3.16}}, "charge_e": 0.5, "volume_Å³": 16.7, "moment_μB": 0.0, "atoms_near": "C 0.71 0.86 -1.82; N -0.64 -0.79 1.98; C -0.38 2.37 -0.11; C 0.44 2.16 1.00; C -0.06 1.95 -1.46; C -1.72 -1.02 1.42; Ti -0.19 -2.53 0.40; N 1.06 -2.30 -1.18; N -1.78 -1.83 -1.15; N 1.73 2.00 1.31; Ti -0.44 -2.03 -2.57; Ti 2.17 -0.91 -2.35; C 1.07 0.69 -3.21; Ti 1.02 -1.41 2.99; N 3.29 -0.89 0.71; Ti -1.66 2.69 1.55; N 1.29 -2.87 1.60"}, "moving_most_across_the_top": "the guest", "at_the_end": {"neighbours": {"C": {"count": 4, "shortest_Å": 2.22, "mean_Å": 2.36}, "N": {"count": 2, "shortest_Å": 2.3, "mean_Å": 2.39}, "Ti": {"count": 7, "shortest_Å": 2.72, "mean_Å": 3.0}}, "charge_e": 0.28, "volume_Å³": 16.3, "moment_μB": 0.0}, "jump_Å": 4.14, "neighbours_left_behind": 9, "other_atoms_that_moved_over_1_Å": [], "band": [[0.0, 0.0], [0.1, 0.17], [0.1, 0.06], [0.6, 0.3], [1.5, 0.34], [1.6, 0.46], [2.0, 0.57], [2.5, 1.08], [3.1, 1.52], [3.7, 1.03], [4.1, 0.56]], "other_bands'_tops_eV": ["2.06 (unfinished)", "2.06 (unfinished)", "2.06 (unfinished)", "2.06 (unfinished)", "2.94 (unfinished)"], "proposed_paths_that_gave_no_band": 1, "moved_with_spin": false, "rise_in_the_cell's_pressure_from_start_to_top_GPa": 0.17}}, {"cell": 1, "solution_energy_eV": {"r²SCAN": 1.54, "PBEsol": 1.14, "RPBE": 1.71}, "barrier_eV": {"r²SCAN": 1.25, "PBEsol": 0.99, "RPBE": 0.93}, "top_over_the_element_eV": {"r²SCAN": 2.79, "PBEsol": 2.13, "RPBE": 2.64}, "end_over_start_eV": {"r²SCAN": 0.76, "PBEsol": 0.53, "RPBE": 0.51}, "log10_of_the_hop's_rate_per_s": {"100 °C": {"r²SCAN": -4.1, "PBEsol": -0.5, "RPBE": 0.3, "spread": 4.4}, "400 °C": {"r²SCAN": 3.8, "PBEsol": 5.7, "RPBE": 6.2, "spread": 2.4}}, "in_r²SCAN": {"start's_distance_from_the_void_Å": 0.7, "at_the_start": {"neighbours": {"C": {"count": 1, "shortest_Å": 2.51, "mean_Å": 2.51}, "N": {"count": 3, "shortest_Å": 2.06, "mean_Å": 2.17}, "Ti": {"count": 7, "shortest_Å": 2.67, "mean_Å": 2.9}}, "charge_e": 0.35, "volume_Å³": 15.7, "moment_μB": 0.0}, "host_atoms_displaced_over_1_Å_at_the_start": {}, "rise_in_the_cell's_pressure_on_insertion_GPa": 1.27, "estimated_change_at_a_relaxed_volume_eV": {"solution_energy": -0.04, "barrier": -0.09}, "at_the_top": {"neighbours": {"C": {"count": 1, "shortest_Å": 2.08, "mean_Å": 2.08}, "N": {"count": 3, "shortest_Å": 2.13, "mean_Å": 2.16}, "Ti": {"count": 6, "shortest_Å": 2.57, "mean_Å": 2.95}}, "charge_e": 0.54, "volume_Å³": 15.1, "moment_μB": 0.0}, "moving_most_across_the_top": "the guest", "at_the_end": {"neighbours": {"C": {"count": 1, "shortest_Å": 2.14, "mean_Å": 2.14}, "N": {"count": 4, "shortest_Å": 2.11, "mean_Å": 2.35}, "Ti": {"count": 7, "shortest_Å": 2.61, "mean_Å": 3.04}}, "charge_e": 0.49, "volume_Å³": 15.6, "moment_μB": 0.0}, "jump_Å": 2.37, "neighbours_left_behind": 5, "other_atoms_that_moved_over_1_Å": ["Ti 1.4", "N 1.1"], "band": [[0.0, 0.0], [0.0, 0.48], [0.1, 0.65], [1.2, 1.22], [1.9, 1.03], [2.3, 0.87], [2.4, 0.79]], "other_bands'_tops_eV": ["1.22", "1.22", "1.25", "1.69 (unfinished)", "1.80 (unfinished)"], "moved_with_spin": false, "rise_in_the_cell's_pressure_from_start_to_top_GPa": 1.0}}, {"cell": 2, "solution_energy_eV": {"r²SCAN": 1.12, "PBEsol": 1.01, "RPBE": 1.29}, "barrier_eV": {"r²SCAN": 0.71, "PBEsol": 0.71, "RPBE": 0.76}, "top_over_the_element_eV": {"r²SCAN": 1.84, "PBEsol": 1.72, "RPBE": 2.05}, "end_over_start_eV": {"r²SCAN": 0.52, "PBEsol": 0.48, "RPBE": 0.53}, "log10_of_the_hop's_rate_per_s": {"100 °C": {"r²SCAN": 3.2, "PBEsol": 3.3, "RPBE": 2.6, "spread": 0.7}, "400 °C": {"r²SCAN": 7.8, "PBEsol": 7.8, "RPBE": 7.4, "spread": 0.4}}, "in_r²SCAN": {"start's_distance_from_the_void_Å": 0.3, "at_the_start": {"neighbours": {"N": {"count": 1, "shortest_Å": 2.45, "mean_Å": 2.45}, "Ti": {"count": 9, "shortest_Å": 2.75, "mean_Å": 3.09}}, "charge_e": -0.19, "volume_Å³": 21.4, "moment_μB": 0.0, "atoms_near": "N -1.96 -0.95 1.13; N 1.71 2.01 -0.28; Ti 1.07 -2.34 -0.97; N -0.56 1.89 1.94; Ti -0.18 -0.48 -2.84; N -1.25 2.51 -0.68; C -3.01 -0.27 0.55; Ti 3.07 0.22 -0.08; Ti -2.70 1.12 -1.04; N 2.54 0.25 1.76; Ti 1.08 1.08 2.74; Ti 0.12 3.12 0.58; Ti -0.82 -2.12 2.24; N -1.92 0.26 -2.54; N 1.63 -1.17 -2.49; Ti -2.04 0.57 2.41; Ti 1.95 -1.64 2.01; C 2.82 -1.75 -0.05; N 0.67 -3.05 1.25; C 1.65 2.85 -1.36"}, "host_atoms_displaced_over_1_Å_at_the_start": {"N": 1}, "rise_in_the_cell's_pressure_on_insertion_GPa": 1.13, "estimated_change_at_a_relaxed_volume_eV": {"solution_energy": -0.03, "barrier": -0.04}, "at_the_top": {"neighbours": {"C": {"count": 1, "shortest_Å": 2.55, "mean_Å": 2.55}, "N": {"count": 2, "shortest_Å": 2.17, "mean_Å": 2.28}, "Ti": {"count": 8, "shortest_Å": 2.54, "mean_Å": 3.03}}, "charge_e": -0.04, "volume_Å³": 20.2, "moment_μB": 0.0, "atoms_near": "N -0.73 0.51 1.98; N -1.92 -0.93 -1.09; Ti 2.35 -0.93 -0.25; C -1.77 1.23 1.36; N -0.61 1.77 -1.82; Ti 1.12 0.98 -2.15; N 1.36 -2.54 -0.66; Ti -1.43 2.58 -0.28; N -0.88 -2.08 1.96; N 0.22 -0.75 -2.93; Ti -2.10 -2.31 0.14; Ti 0.43 -0.71 3.02; N 1.94 -1.58 1.96; Ti -1.64 0.12 -2.75; Ti -3.28 0.30 -0.23; N 2.94 0.42 -1.62; Ti 0.78 -3.06 1.22"}, "moving_most_across_the_top": "the guest", "at_the_end": {"neighbours": {"C": {"count": 1, "shortest_Å": 2.55, "mean_Å": 2.55}, "N": {"count": 2, "shortest_Å": 2.2, "mean_Å": 2.23}, "Ti": {"count": 10, "shortest_Å": 2.55, "mean_Å": 3.09}}, "charge_e": 0.03, "volume_Å³": 18.6, "moment_μB": 0.0}, "jump_Å": 2.35, "neighbours_left_behind": 5, "other_atoms_that_moved_over_1_Å": [], "band": [[0.0, 0.0], [0.3, 0.12], [1.0, 0.51], [1.6, 0.71], [2.1, 0.74], [2.2, 0.66], [2.4, 0.61]], "other_bands'_tops_eV": ["0.74", "0.76", "3.64 (unfinished)", "4.49 (unfinished)"], "moved_with_spin": false, "rise_in_the_cell's_pressure_from_start_to_top_GPa": 0.5}}, {"cell": 2, "doubts": ["Some of these results are doubtful; see the notes after them."], "solution_energy_eV": {"r²SCAN": 1.35, "PBEsol": 1.15, "RPBE": 1.59}, "barrier_eV": {"r²SCAN": 0.27, "PBEsol": 0.22, "RPBE": 0.25}, "top_over_the_element_eV": {"PBEsol": 1.36, "RPBE": 1.84}, "end_over_start_eV": {"r²SCAN": 0.17, "PBEsol": 0.08, "RPBE": 0.08}, "log10_of_the_hop's_rate_per_s": {"100 °C": {"r²SCAN": 9.3, "PBEsol": 10.0, "RPBE": 9.6, "spread": 0.7}, "400 °C": {"r²SCAN": 11.1, "PBEsol": 11.5, "RPBE": 11.3, "spread": 0.4}}, "host_settled_by_eV": {"r²SCAN": 1.08}, "in_r²SCAN": {"start's_distance_from_the_void_Å": 3.6, "at_the_start": {"neighbours": {"C": {"count": 1, "shortest_Å": 2.62, "mean_Å": 2.62}, "N": {"count": 3, "shortest_Å": 2.16, "mean_Å": 2.23}, "Ti": {"count": 6, "shortest_Å": 2.71, "mean_Å": 2.99}}, "charge_e": 0.41, "volume_Å³": 16.6, "moment_μB": 0.0, "cell's_moment_μB": 0.8}, "host_atoms_displaced_over_1_Å_at_the_start": {"N": 2}, "rise_in_the_cell's_pressure_on_insertion_GPa": 1.26, "estimated_change_at_a_relaxed_volume_eV": {"solution_energy": -0.04, "barrier": 0.02}, "at_the_top": {"neighbours": {"C": {"count": 1, "shortest_Å": 2.35, "mean_Å": 2.35}, "N": {"count": 3, "shortest_Å": 2.23, "mean_Å": 2.28}, "Ti": {"count": 5, "shortest_Å": 2.66, "mean_Å": 2.97}}, "charge_e": 0.4, "volume_Å³": 18.1, "moment_μB": 0.0}, "moving_most_across_the_top": "the guest", "at_the_end": {"neighbours": {"N": {"count": 2, "shortest_Å": 2.2, "mean_Å": 2.35}, "Ti": {"count": 8, "shortest_Å": 2.71, "mean_Å": 3.03}}, "charge_e": 0.32, "volume_Å³": 17.5, "moment_μB": 0.0}, "jump_Å": 3.4, "neighbours_left_behind": 8, "other_atoms_that_moved_over_1_Å": [], "band": [[0.0, 0.0], [0.5, 0.13], [1.1, 0.22], [1.5, 0.25], [2.2, 0.22], [2.8, 0.2], [3.4, 0.13]], "other_bands'_tops_eV": ["0.25", "2.89 (unfinished)", "3.24 (unfinished)", "3.42 (unfinished)"], "moved_with_spin": false, "rise_in_the_cell's_pressure_from_start_to_top_GPa": -0.3}, "notes_on_the_results": {"doubts": ["The host settled by 1.1 eV around this guest, so its cell is no longer quite the one that other guests met."]}}, {"cell": 3, "solution_energy_eV": {"r²SCAN": 1.53, "PBEsol": 1.48, "RPBE": 1.7}, "barrier_eV": {"PBEsol": 1.24, "RPBE": 1.37}, "top_over_the_element_eV": {"PBEsol": 2.72, "RPBE": 3.07}, "end_over_start_eV": {"PBEsol": 0.97, "RPBE": 1.1}, "log10_of_the_hop's_rate_per_s": {"100 °C": {"r²SCAN": -8.9, "PBEsol": -3.8, "RPBE": -5.7, "spread": 5.1}, "400 °C": {"r²SCAN": 1.1, "PBEsol": 3.9, "RPBE": 2.9, "spread": 2.8}}, "in_r²SCAN": {"start's_distance_from_the_void_Å": 1.4, "at_the_start": {"neighbours": {"C": {"count": 1, "shortest_Å": 2.46, "mean_Å": 2.46}, "N": {"count": 2, "shortest_Å": 2.36, "mean_Å": 2.42}, "Ti": {"count": 8, "shortest_Å": 2.66, "mean_Å": 3.1}}, "charge_e": -0.05, "volume_Å³": 20.7, "moment_μB": 0.0, "atoms_near": "N 1.11 -0.46 -2.04; C 2.05 -0.78 -1.12; N -1.03 2.21 0.46; Ti -1.71 -0.58 1.95; N -2.78 -0.13 0.29; Ti 2.75 0.11 0.60; Ti 0.54 2.48 1.63; Ti -0.04 2.85 -1.16; N -1.45 -2.38 1.35; N 2.14 -1.34 1.86; Ti -2.61 1.59 -0.78; N -1.30 1.75 -2.31; Ti 0.44 -2.27 2.33; N -1.24 -2.76 -1.55; Ti 0.13 0.50 -3.37; Ti -2.81 -1.76 -0.89; N 2.52 1.55 1.84; N 1.42 3.25 -0.01; Ti 0.54 -2.36 -2.59; Ti 2.38 -2.64 0.22"}, "host_atoms_displaced_over_1_Å_at_the_start": {"Ti": 1}, "rise_in_the_cell's_pressure_on_insertion_GPa": 1.19, "estimated_change_at_a_relaxed_volume_eV": {"solution_energy": -0.03, "barrier": -0.02}, "at_the_top": {"neighbours": {"C": {"count": 1, "shortest_Å": 2.2, "mean_Å": 2.2}, "N": {"count": 3, "shortest_Å": 2.29, "mean_Å": 2.37}, "Ti": {"count": 5, "shortest_Å": 2.61, "mean_Å": 2.82}}, "charge_e": 0.36, "volume_Å³": 17.2, "moment_μB": 0.0}, "moving_most_across_the_top": "the guest", "at_the_end": {"neighbours": {"C": {"count": 1, "shortest_Å": 2.26, "mean_Å": 2.26}, "N": {"count": 4, "shortest_Å": 2.13, "mean_Å": 2.35}, "Ti": {"count": 7, "shortest_Å": 2.68, "mean_Å": 2.92}}, "charge_e": 0.34, "volume_Å³": 15.6, "moment_μB": 0.0}, "jump_Å": 2.97, "neighbours_left_behind": 6, "other_atoms_that_moved_over_1_Å": ["Ti 1.1"], "band": [[0.0, 0.0], [0.1, 0.03], [0.1, 0.16], [0.3, 0.37], [0.5, 0.75], [0.7, 0.99], [1.4, 1.37], [1.9, 1.5], [2.5, 1.42], [2.8, 1.26], [3.0, 1.19]], "other_bands'_tops_eV": ["1.50", "1.51 (unfinished)", "1.99 (unfinished)", "2.00 (unfinished)", "2.22 (unfinished)", "1.89 (unfinished)"], "moved_with_spin": false, "rise_in_the_cell's_pressure_from_start_to_top_GPa": 0.29}}, {"cell": 3, "solution_energy_eV": {"r²SCAN": 2.19, "PBEsol": 1.86, "RPBE": 2.34}, "barrier_eV": {"r²SCAN": 1.46, "PBEsol": 1.22, "RPBE": 1.15}, "top_over_the_element_eV": {"r²SCAN": 3.64, "PBEsol": 3.08, "RPBE": 3.49}, "end_over_start_eV": {"r²SCAN": 0.35, "PBEsol": 0.2, "RPBE": 0.12}, "log10_of_the_hop's_rate_per_s": {"100 °C": {"r²SCAN": -6.8, "PBEsol": -3.6, "RPBE": -2.6, "spread": 4.2}, "400 °C": {"r²SCAN": 2.2, "PBEsol": 4.0, "RPBE": 4.6, "spread": 2.4}}, "in_r²SCAN": {"start's_distance_from_the_void_Å": 0.7, "at_the_start": {"neighbours": {"N": {"count": 3, "shortest_Å": 2.11, "mean_Å": 2.31}, "Ti": {"count": 9, "shortest_Å": 2.63, "mean_Å": 3.11}}, "charge_e": 0.34, "volume_Å³": 17.3, "moment_μB": 0.0}, "host_atoms_displaced_over_1_Å_at_the_start": {"Ti": 2}, "rise_in_the_cell's_pressure_on_insertion_GPa": 0.79, "estimated_change_at_a_relaxed_volume_eV": {"solution_energy": -0.01, "barrier": -0.1}, "at_the_top": {"neighbours": {"C": {"count": 1, "shortest_Å": 2.45, "mean_Å": 2.45}, "N": {"count": 3, "shortest_Å": 2.06, "mean_Å": 2.11}, "Ti": {"count": 6, "shortest_Å": 2.68, "mean_Å": 3.02}}, "charge_e": 0.48, "volume_Å³": 17.7, "moment_μB": 0.0, "atoms_near": "N 1.33 -1.04 1.19; N -0.75 0.17 -1.98; N -1.84 0.52 0.96; C 1.62 -1.83 0.17; Ti -2.33 0.87 -1.01; Ti 0.98 1.00 -2.44; Ti 2.95 -0.16 0.34; N -0.91 -2.69 1.09; N 0.57 2.67 -1.39; N 2.69 0.82 -1.28; Ti -1.69 -1.42 2.28; Ti 2.04 2.45 0.01; C -2.24 0.96 2.16; N 2.50 1.30 1.67; Ti 1.63 -0.13 2.89; Ti -0.96 -1.32 -3.20"}, "moving_most_across_the_top": "the guest", "at_the_end": {"neighbours": {"C": {"count": 2, "shortest_Å": 2.14, "mean_Å": 2.17}, "N": {"count": 2, "shortest_Å": 2.38, "mean_Å": 2.43}, "Ti": {"count": 6, "shortest_Å": 2.63, "mean_Å": 2.91}}, "charge_e": 0.35, "volume_Å³": 15.8, "moment_μB": 0.0}, "jump_Å": 5.12, "neighbours_left_behind": 12, "other_atoms_that_moved_over_1_Å": ["Ti 1.6"], "band": [[0.0, 0.0], [0.7, 0.1], [0.7, 0.7], [0.8, 0.85], [0.8, 0.65], [1.6, 0.88], [2.5, 1.4], [3.6, 1.03], [3.9, 1.03], [4.3, 0.87], [5.1, 0.33]], "other_bands'_tops_eV": ["1.53", "3.73 (unfinished)", "4.74 (unfinished)"], "moved_with_spin": false, "rise_in_the_cell's_pressure_from_start_to_top_GPa": 1.31}}], "run_times": ["a search for paths on the learned potential PET-MAD-S 1.6 (121 atoms): 3,195 s on 16 vCPUs (AMD EPYC).", "r²SCAN relaxations and elastic bands in our DFT code, for a guest in a void, 21 runs (121 atoms): 25 to 104 s each on one H200.", "searches for saddles and their ends with a learned potential, and not DFT, 11 runs (121 atoms): 40 to 158 s each on one shared H100.", "a search for paths on the learned potential PET-MAD-S 1.6, 4 runs (121 atoms): 1,058 to 1,832 s each on 4 vCPUs (AMD EPYC, Intel Xeon).", "searches for lower electronic states, and single points in r²SCAN, PBEsol and RPBE, in our DFT code, 11 runs (120 to 121 atoms): 25 to 94 s each on one H200.", "r²SCAN relaxation of an element's crystal in our DFT code (1 atoms): 8 s on 8 vCPUs (AMD EPYC).", "PBEsol relaxation of an element's crystal in our DFT code (1 atoms): 6 s on 8 vCPUs (AMD EPYC).", "RPBE relaxation of an element's crystal in our DFT code (1 atoms): 7 s on 8 vCPUs (AMD EPYC)."]}